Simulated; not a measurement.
{"formula": "KLi3PbO4", "space_group": "P-1", "property": "Seebeck coefficient against doping and temperature", "of": {"carriers": "holes"}, "method": {"name": "Boltzmann equation at a constant relaxation time, on r²SCAN's bands with spin–orbit coupling", "program": "The DFT code and BoltzTraP2 26.3.1", "known_error": "In our only tests with gaps over 1 eV in r²SCAN, on three oxides and TiCoSb, whose gaps reach 2.2 eV, it fell short of all 14 measured coefficients, typically by a third."}, "notes": ["BoltzTraP2 interpolated the bands from 239 k-points that symmetry leaves distinct, and misses further points near the edges by about 1 meV.", "Each mass is that of one parabolic band with as many holes and the same conductivity or Seebeck coefficient.", "The values without an axis are for grains of all orientations side by side. In so low a symmetry the axes are the conductivity's principal ones, which are found anew at each doping and temperature.", "While one sign of carrier conducts, the coefficient depends on how the relaxation time changes with energy, and not on its length. The second set of values has scattering in proportion to the density of states, which in doped crystals missed measurements by more, nearly always falling short, and sometimes had the wrong sign.", "Doping only moves the Fermi level in the static crystal's bands, which is crude at 10²¹ per cm³. Phonon drag and polarons are left out, and whether the crystal can be so doped or so heated isn't calculated.", "The remaining notes are on the crystal's structure and ground state.", "The gap in r²SCAN is typically 20 to 30% too narrow, by our tests."], "caution": "Some of these results are doubtful; see the notes after them.", "structure": {"cell": {"a": 5.934, "b": 5.919, "c": 6.942, "alpha": 71.9, "beta": 73.08, "gamma": 88.25}, "sites": [["K", "2i", 0.011, 0.4888, 0.25], ["Li", "2i", 0.1279, 0.0514, 0.0927], ["Li", "2i", 0.1644, 0.0661, 0.5531], ["Li", "2i", 0.4607, 0.6834, 0.8452], ["Pb", "2i", 0.4936, 0.2435, 0.7037], ["O", "2i", 0.1719, 0.8807, 0.3657], ["O", "2i", 0.2328, 0.9397, 0.8327], ["O", "2i", 0.3281, 0.3446, 0.9702], ["O", "2i", 0.3615, 0.3622, 0.4353]], "relaxed_in": "r²SCAN", "starting_structure": "a measured one from the Crystallography Open Database"}, "values": {"net_doping_per_cm3": [1e+18, 1e+19, 1e+20, 1e+21], "seebeck_coefficient_microvolt_per_K": {"300 K": [767, 568, 371, 178], "600 K": [832, 633, 435, 238], "900 K": [866, 668, 470, 271]}, "seebeck_coefficient_with_scattering_by_density_of_states_microvolt_per_K": {"300 K": [724, 526, 329, 140], "600 K": [800, 602, 404, 208], "900 K": [841, 643, 444, 247]}, "seebeck_coefficient_by_axis_microvolt_per_K": {"best conducting": {"300 K": [757, 559, 361, 168], "600 K": [824, 625, 427, 230], "900 K": [858, 660, 461, 263]}, "second": {"300 K": [799, 601, 403, 210], "600 K": [854, 655, 457, 257], "900 K": [879, 681, 482, 282]}, "third": {"300 K": [784, 586, 386, 182], "600 K": [838, 640, 442, 245], "900 K": [887, 689, 490, 294]}}, "conductivity_over_relaxation_time_1e18_per_ohm_m_s": {"300 K": [0.0052, 0.052, 0.52, 4.8], "600 K": [0.0037, 0.037, 0.36, 3.4], "900 K": [0.0027, 0.027, 0.27, 2.6]}, "conductivity_over_relaxation_time_by_axis_1e18_per_ohm_m_s": {"best conducting": {"300 K": [0.012, 0.12, 1.1, 10], "600 K": [0.0075, 0.075, 0.74, 7.0], "900 K": [0.0054, 0.054, 0.54, 5.1]}, "second": {"300 K": [0.0026, 0.026, 0.26, 2.6], "600 K": [0.0023, 0.023, 0.23, 2.2], "900 K": [0.0018, 0.018, 0.18, 1.8]}, "third": {"300 K": [0.0016, 0.016, 0.16, 1.5], "600 K": [0.0012, 0.012, 0.12, 1.1], "900 K": [0.00095, 0.0095, 0.095, 0.92]}}, "fermi_level_below_the_valence_band_top_eV": {"300 K": [-0.18, -0.12, -0.06, 0.01], "600 K": [-0.4, -0.29, -0.17, -0.04], "900 K": [-0.65, -0.47, -0.29, -0.11]}, "conductivity_mass_in_electron_masses": {"300 K": [5.4, 5.4, 5.4, 5.9], "600 K": [7.7, 7.7, 7.8, 8.2], "900 K": [10, 10, 10, 11]}, "seebeck_mass_in_electron_masses": {"300 K": [8.3, 8.3, 8.3, 7.9], "600 K": [6.8, 6.8, 6.8, 6.6], "900 K": [6.0, 6.0, 6.0, 5.8]}, "highest_power_factor_over_relaxation_time_1e10_W_per_m_K2_s": {"300 K": 15, "600 K": 19, "900 K": 19}, "doping_at_that_power_factor_per_cm3": {"300 K": 1e+21, "600 K": 1e+21, "900 K": 1e+21}, "seebeck_coefficient_at_that_power_factor_microvolt_per_K": {"300 K": 178, "600 K": 238, "900 K": 271}, "gap_of_these_bands_eV": 2.11}, "ground_state": {"method": "r²SCAN", "program": "dft", "energy_above_hull_meV_per_atom": 0, "magnetic_order": "none"}, "notes_on_the_results": {"notes": ["The holes are so heavy that they may hop rather than move in bands, which the calculation assumes.", "The bands have a gap of 2.11 eV, against a gap of 2.09 eV without spin–orbit coupling.", "Within 0.3 eV of their top, the valence bands have maxima at the zone-boundary point k = (0, 0, 0.5) (one valley), at the zone-boundary point k = (0, 0.5, 0.5) (one valley, 0.05 eV lower), at a point near k = (0.07, 0.15, 0.23) (2 valleys, 0.23 eV lower) and at Γ (one valley, 0.28 eV lower). Here k is in the reciprocal axes of the conventional cell. Valleys with a barrier of under 15 meV between them count as one.", "The highest power factor is sought among the dopings of 10¹⁷ to 10²¹ per cm³ that give the coefficient the carriers' own sign, and leave the Fermi level within 0.5 eV of the gap. At 300, 600 and 900 K it is still rising at one of those limits."]}, "run_times": {"this_property": ["r²SCAN+SOC single point with band energies, 3 runs (18 atoms, 48 k-points): from 20 s (bands at 7 k-points) to 60 s (bands at 163 k-points) on 16 vCPUs (Intel Xeon), summing to 2.2 min.", "BoltzTraP2, band interpolation and Boltzmann transport (18 atoms, 15 bands, 239 irreducible k-points): 13 s on 4 vCPUs (AMD EPYC).", "BoltzTraP2, band interpolation and search for valleys (18 atoms, 15 bands, 239 irreducible k-points): 5 s on 4 vCPUs (AMD EPYC).", "Together these used 37 vCPU-minutes."]}}